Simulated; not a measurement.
{"formula": "CsTlO", "space_group": "C2/m", "property": "spin–orbit splittings at the band edges", "method": {"name": "r²SCAN with spin–orbit coupling", "program": "dft", "known_error": "In our tests on 11 semiconductors with no atom heavier than tellurium, r²SCAN's split-off energies were typically 5% under the measured ones (in Carrier and Wei, arXiv:cond-mat/0403409), while its gaps are usually too narrow, and its spin splittings have had only one test against measurement (Sakano et al., arXiv:1205.3005)."}, "notes": ["The bands, and so the gap, were made self-consistent with spin–orbit coupling, with no atom moved.", "The crystal has an inversion, which with time reversal keeps every level twofold, so no band's spins are split.", "Coordinates of k are in the reciprocal axes of the conventional cell.", "The remaining notes are on the crystal's structure and ground state.", "The gap in r²SCAN+rVV10 is typically 20 to 30% too narrow, by our tests."], "values": {"r²SCAN_gap_without_the_coupling_eV": 1.82, "r²SCAN_gap_with_the_coupling_eV": 1.8, "valence_top_at": "near k = (0.06, 0.34, −0.35)", "conduction_bottom_at": "near k = (0.69, 0, −0.55)", "valence_spin_splitting_meV": 0, "valence_spin_splitting_coefficient_α_eV_Å": 0, "conduction_spin_splitting_meV": 0, "conduction_spin_splitting_coefficient_α_eV_Å": 0}, "structure": {"cell": {"a": 14.025, "b": 3.738, "c": 6.542, "beta": 106.33}, "sites": [["Cs", "4i", 0.1202, 0, 0.3426], ["Tl", "4i", 0.352, 0, 0.1415], ["O", "4i", 0.2477, 0, 0.7955]], "relaxed_in": "r²SCAN+rVV10", "starting_structure": "a calculated one from the Materials Project"}, "ground_state": {"method": "r²SCAN+rVV10", "program": "dft", "energy_above_hull_meV_per_atom": 0, "magnetic_order": "none"}, "notes_on_the_results": {"notes": ["Without the coupling, neither edge is a threefold level that lies clear of the other bands, so no split-off energy is given."]}, "run_times": {"this_property": ["r²SCAN single point, 2 runs (6 atoms): 8 s (72 k-points) and 14 s (240 k-points) on 4 vCPUs (Intel Xeon).", "r²SCAN single point with band energies, 4 runs (6 atoms, 72 k-points): from 10 s (bands at 20 k-points) to 15 s (bands at 134 k-points) on 4 vCPUs (Intel Xeon), summing to 50 s.", "r²SCAN+SOC single point with band energies (6 atoms, 72 k-points, with a search for the band edges over many further k-points): 6 s on 16 vCPUs (AMD EPYC).", "Together these used 6.4 vCPU-minutes."]}}